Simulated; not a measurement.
{"series": "The hops that limit the travel of guests with a vacancy of B in zinc-blende BN, at the charge -4", "what_changes": "the guest", "about": "These values are gathered from the members' own records, and the series may have further members that aren't given here. A pair of members is compared in the methods that have both. The methods disagree on it if two put it in opposite orders, each by more than any stated margin, and it's otherwise too close to tell if one is within that margin. Signs are counted likewise. A percentage is null where the mean size is within the margin. Agreement between methods doesn't show that they're right.", "quantities": [{"quantity": "the migration volume, in Å³", "methods_and_checks": ["Plane-wave PAW DFT, from supercells' stresses, with each method on its own lattice. This kind missed its check against measurements. The main methods missed five measured migration volumes, all small, by 93% of their mean size on average. Only one was in a host with a gap, germanium, where r²SCAN has the right sign but over twice the size. No saddle's anisotropy was checked. A migration volume can depend on the supercell's size, mostly in oxides and Ge. In r²SCAN a larger supercell changed 13 of 77 migration volumes by over 10% and 0.5 Å³, with a median of 19% among those. Ten of them were among the 32 in oxides, and two among the five in Ge."], "members": [{"member": "Be on a site of B paired with a vacancy of B", "note": "The atom that moves most is B. The guest and the vacancy have formal charges of one sign, so the pair may not stay together. In the search this pair lay above its separated parts at every Fermi level, so it isn't bound, and would last only while they can't move.", "r²SCAN": 0.9, "HSE06": 0.8, "PBEsol": 0.7}, {"member": "Ca on a site of B paired with a vacancy of B", "note": "The atom that moves most is B.", "r²SCAN": 0.3, "HSE06": 0.1, "PBEsol": 0.2}, {"member": "Mg on a site of B paired with a vacancy of B", "note": "The atom that moves most is B. The guest and the vacancy have formal charges of one sign, so the pair may not stay together. In the search this pair lay above its separated parts at every Fermi level, so it isn't bound, and would last only while they can't move.", "r²SCAN": 0.7, "HSE06": 0.5, "PBEsol": 0.5}, {"member": "Zn on a site of B paired with a vacancy of B", "note": "The atom that moves most is B. The guest and the vacancy have formal charges of one sign, so the pair may not stay together.", "r²SCAN": 0.7, "HSE06": 0.5, "PBEsol": 0.5}], "agreement": {"margin": 0.7, "all methods": {"on_each_member's_sign": {"agree": 0, "disagree": 0, "too_close_to_tell": 4}, "on_each_pair's_order": {"agree": 0, "disagree": 0, "too_close_to_tell": 6}}, "HSE06 against r²SCAN": {"on_each_member's_sign": {"agree": 1, "disagree": 0, "too_close_to_tell": 3}, "on_each_pair's_order": {"agree": 0, "disagree": 0, "too_close_to_tell": 6}, "mean_difference": -0.175, "mean_absolute_difference_as_percent_of_the_mean_size": null, "mean_absolute_difference_in_changes_between_members_as_percent_of_their_mean_size": null}, "PBEsol against r²SCAN": {"on_each_member's_sign": {"agree": 0, "disagree": 0, "too_close_to_tell": 4}, "on_each_pair's_order": {"agree": 0, "disagree": 0, "too_close_to_tell": 6}, "mean_difference": -0.175, "mean_absolute_difference_as_percent_of_the_mean_size": null, "mean_absolute_difference_in_changes_between_members_as_percent_of_their_mean_size": null}}}]}